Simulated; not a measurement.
{"formula": "MgHfO3", "space_group": "R3c", "property": "phonon spectrum", "method": {"name": "harmonic phonons by finite displacements in r²SCAN", "program": "The DFT code for the forces and phonopy 4.13 for the interpolation, with our own scripts for the force constants and sums", "known_error": "In our tests of r²SCAN on insulators without moments, the highest optical frequency at Γ, without any longitudinal shift, was typically 1.3% from the measured one (91 crystals) and the entropy at 298 K 1.2% (62), with nine in ten within about 6 and 4%, but one soft polar mode was 30% too low."}, "notes": ["The force constants are from frozen waves at 4 distinct wavevectors, on a superlattice that is at least 10 Å across.", "The LO–TO splitting is from Born charges and ε∞ found by perturbation theory with r²SCAN.", "The sums over the modes are given whether or not the crystal survives to each temperature, and leave out anharmonicity and thermal expansion.", "An instability between the calculated wavevectors could be missed, as could a weak one to a uniform strain.", "The Debye temperature is that of a Debye spectrum with the same mean frequency, and can lie far from the usual one, which rests on the sound waves.", "The dispersion's lines are in the reciprocal axes of the conventional cell, and run from Γ up to the wave that doubles the primitive cell. A point with * is interpolated, which is least sure for the lowest branches, and can make a real mode imaginary. At ζ = 0 the longitudinal modes have their shift for that direction.", "Wavevectors q are in the reciprocal axes of the conventional cell.", "The values leave out spin–orbit coupling.", "The remaining notes are on the crystal's structure and ground state.", "The gap in r²SCAN is typically 20 to 30% too narrow, by our tests."], "values": {"has_imaginary_modes": false, "highest_frequency_cm-1": 762, "optical_frequencies_at_gamma_cm-1": [160, 172, 172, 236, 249, 249, 287, 287, 299, 299, 303, 328, 363, 363, 408, 408, 410, 454, 454, 455, 517, 527, 562, 562, 593, 593, 762], "frequencies_at_zone_boundary_cm-1": {"q = (0, 1/2, 1)": [97, 102, 111, 121, 141, 174, 257, 265, 272, 275, 289, 304, 311, 326, 348, 352, 396, 398, 403, 420, 456, 469, 477, 496, 531, 540, 576, 604, 744, 748], "q = (1/2, 0, 1/2)": [111, 111, 119, 119, 142, 142, 257, 257, 288, 288, 300, 300, 318, 318, 343, 343, 384, 384, 404, 404, 460, 460, 489, 489, 559, 559, 600, 600, 745, 745], "q = (0, 0, 3/2)": [118, 118, 118, 118, 141, 141, 273, 273, 273, 273, 275, 275, 351, 351, 351, 351, 394, 394, 431, 431, 431, 431, 510, 510, 573, 573, 573, 573, 746, 746]}, "dispersion_cm-1": {"(ζ, 0, 0)": {"ζ = 0": [0, 0, 0, 160, 172, 177, 236, 249, 280, 287, 289, 299, 303, 303, 328, 363, 377, 408, 410, 447, 454, 455, 517, 520, 527, 562, 591, 593, 745, 762], "ζ = 3/4*": [89, 98, 126, 136, 147, 150, 255, 268, 273, 283, 286, 296, 322, 343, 347, 352, 376, 394, 411, 430, 451, 456, 495, 497, 540, 570, 584, 592, 742, 749], "ζ = 3/2": [97, 102, 111, 121, 141, 174, 257, 265, 272, 275, 289, 304, 311, 326, 348, 352, 396, 398, 403, 420, 456, 469, 477, 496, 531, 540, 576, 604, 744, 748]}, "(ζ, ζ, 0)": {"ζ = 0": [0, 0, 0, 160, 172, 177, 236, 249, 280, 287, 289, 299, 303, 303, 328, 363, 377, 408, 410, 447, 454, 455, 517, 520, 527, 562, 591, 593, 745, 762], "ζ = 1/3*": [104, 105, 114, 125, 142, 144, 257, 261, 276, 289, 297, 301, 318, 332, 351, 359, 372, 387, 405, 408, 454, 466, 478, 480, 542, 551, 594, 601, 746, 747], "ζ = 1/2": [97, 102, 111, 121, 141, 174, 257, 265, 272, 275, 289, 304, 311, 326, 348, 352, 396, 398, 403, 420, 456, 469, 477, 496, 531, 540, 576, 604, 744, 748]}, "(0, 0, ζ)": {"ζ = 0": [0, 0, 0, 160, 172, 172, 249, 249, 260, 287, 287, 299, 299, 328, 363, 363, 408, 408, 409, 410, 454, 454, 462, 517, 562, 562, 593, 593, 734, 762], "ζ = 3/4*": [66, 66, 103, 153, 154, 154, 256, 256, 256, 288, 288, 309, 319, 319, 363, 363, 394, 407, 410, 410, 449, 449, 486, 516, 561, 561, 590, 590, 736, 758], "ζ = 3/2": [118, 118, 118, 118, 141, 141, 273, 273, 273, 273, 275, 275, 351, 351, 351, 351, 394, 394, 431, 431, 431, 431, 510, 510, 573, 573, 573, 573, 746, 746]}}, "density_of_states": {"bin_width_cm-1": 40, "percent_of_modes": [0, 1, 8, 10, 1, 0, 10, 12, 10, 7, 7, 7, 6, 5, 6, 2, 0, 0, 7, 0]}, "mean_frequency_cm-1": 367, "mean_frequency_by_element_cm-1": {"Mg": 325, "Hf": 163, "O": 450}, "debye_temperature_of_the_mean_frequency_K": 705, "widest_gap_cm-1": 130, "branch_groups": [{"branches": 6, "range_cm-1": [0, 177], "kinetic_energy_percent": {"Hf": 83}}, {"branches": 18, "range_cm-1": [236, 520], "kinetic_energy_percent": {"O": 65, "Mg": 30}}, {"branches": 4, "range_cm-1": [527, 604], "kinetic_energy_percent": {"O": 96}}, {"branches": 2, "range_cm-1": [734, 762], "kinetic_energy_percent": {"O": 95}}], "zero_point_energy_meV_per_atom": 68.3, "vibrational_free_energy_meV_per_atom": {"50 K": 68, "100 K": 67, "200 K": 60, "298 K": 45, "600 K": -36, "1000 K": -198}, "vibrational_entropy_J_per_K_mol_atoms": {"50 K": 0.9, "100 K": 3.7, "200 K": 11.0, "298 K": 17.7, "600 K": 32.6, "1000 K": 44.8}, "isochoric_heat_capacity_J_per_K_mol_atoms": {"50 K": 2.2, "100 K": 6.6, "200 K": 14.7, "298 K": 18.9, "600 K": 23.1, "1000 K": 24.3}, "isochoric_specific_heat_at_298_K_J_per_g_K": 0.377, "mean_on_site_force_constant_N_per_m": {"Mg": 164, "Hf": 398, "O": 213}, "rms_displacement_along_one_axis_at_298_K_Å": {"Mg": 0.072, "Hf": 0.056, "O": 0.071}, "rms_displacement_along_one_axis_at_0_K_Å": {"Mg": 0.049, "Hf": 0.027, "O": 0.052}, "rms_displacement_by_axis_at_298_K_Å": {"Mg": {"c": 0.077, "perpendicular to c": 0.07}, "Hf": {"c": 0.057, "perpendicular to c": 0.055}, "O": {"c": 0.074, "perpendicular to c": 0.069}}}, "structure": {"cell": {"a": 5.262, "c": 14.206}, "sites": [["Mg", "6a", 0, 0, 0], ["Hf", "6a", 0, 0, 0.2106], ["O", "18b", 0.0345, 0.3618, 0.2739]], "relaxed_in": "r²SCAN", "starting_structure": "a calculated one, made by putting other elements into a structure from the Materials Project or the Crystallography Open Database and relaxing it with the learned potential PET-OMat"}, "ground_state": {"method": "r²SCAN", "program": "dft", "energy_above_hull_meV_per_atom": 32, "magnetic_order": "none"}, "notes_on_the_results": {"notes": ["The optical frequencies at Γ are without the shift of the longitudinal modes, which takes none above the highest.", "The zone's boundary is listed only where a wave doubles the cell. The softest mode there has 88% of its kinetic energy on Hf. Hf moves furthest."]}, "run_times": {"this_property": ["r²SCAN single point, 46 runs: from 11 s (10 atoms, 128 k-points) to 53 s (20 atoms, 64 k-points) on 4 vCPUs (AMD EPYC), summing to 27 min.", "r²SCAN DFPT permittivity and Born charges with their ground state (10 atoms, 108 k-points, further k-points of its own for the field's response): 11 s on 4 vCPUs (AMD EPYC 9R45).", "phonopy, phonon spectrum and thermal properties from given force constants (10 atoms): 3 s on 4 vCPUs (AMD EPYC).", "phonopy, phonon density of states from given force constants (10 atoms): 2 s on 4 vCPUs (AMD EPYC).", "phonopy, phonon dispersion from given force constants (10 atoms): 2 s on 4 vCPUs (AMD EPYC).", "Together these used 1.8 vCPU-hours."]}}